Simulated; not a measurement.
{"formula": "Ca(OH)2", "space_group": "P-3m1", "property": "the elastic constants, and the bulk, shear and Young's moduli", "method": {"name": "small strains, starting from the crystal as relaxed in revPBE", "program": "our DFT code", "run_in": "revPBE", "as_run": ["Our DFT code strained the relaxed crystal, in revPBE."], "by_quantity": ["bulk modulus: revPBE, Hill's mean"], "in_general": "The cell is strained slightly along each independent direction, its atoms are relaxed, and the elastic constants are read from the stresses, in the ground state's own method and magnetic order. The moduli are Hill's means for a dense polycrystal at 0 K. They say how a perfect crystal gives at first, and nothing of when it yields or breaks. Our DFT code, VASP or ABINIT gives the forces and stresses, and our own scripts fit the constants to them. Outside our DFT code they also relax the atoms, and they correct VASP's stress for its cutoff."}, "notes": ["Our DFT code strained the relaxed crystal, in revPBE."], "caution": "Some of these results are doubtful; see the notes after them.", "values": {"bulk_modulus_in_GPa": 15, "shear_modulus_in_GPa": 12, "Young's_modulus_in_GPa": 28}, "structure": {"cell": {"a": 3.676, "c": 5.498}, "sites": [["Ca", "1a", 0, 0, 0], ["O", "2d", "1/3", "2/3", 0.2081], ["H", "2d", "1/3", "2/3", 0.3841]], "relaxed_in": "revPBE", "starting_structure": "a measured one from the Crystallography Open Database"}, "notes_on_the_results": {"notes": ["Elastic constants in GPa (atoms relaxed under strains of about 1%, x along a and y in the plane of a and b): C₁₁ = 82.6, C₁₂ = 23.6, C₁₃ = 0.1, C₃₃ = 5.3, C₄₄ = 4.2, C₁₄ = −0.1.", "A polycrystal, by Hill's mean: bulk modulus 14.5 GPa, shear modulus 11.8 GPa, Young's modulus 27.9 GPa, Poisson's ratio 0.18. The crystal is so anisotropic that the mean is only a rough guide, since Reuss's and Voigt's bounds put the bulk modulus between 4.9 and 24.2 GPa and the shear modulus between 6.3 and 17.4 GPa."]}, "run_times": {"this_calculation": ["Our DFT code, revPBE relaxation in a fixed cell for the elastic constants, 5 runs (5 atoms, 384 k-points): from 3 s (1 step) to 16 s (5 steps) on 4 vCPUs (AMD EPYC), summing to 62 s."]}}